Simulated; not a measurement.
{"formula": "Tl2YPuS4", "space_group": "P2/m", "property": "Bader charges", "method": {"name": "r²SCAN+rVV10, with Bader's analysis of the density", "program": "our DFT code", "known_error": "In our tests on over 100 crystals, our DFT code's and VASP's mean charges of an element differed by 0.01 e in the median, and by about 0.3 e at most, in perchlorates, where our DFT code's match a calculation with all the electrons."}, "notes": ["A Bader charge is not an oxidation state: in a salt it's usually smaller, and in an alloy it also counts how the atoms share the space.", "Our own script averages the atoms' charges, and gives any maximum of the density on a bond between two like atoms of a non-metal or metalloid to those atoms.", "The values leave out spin–orbit coupling.", "The remaining notes are on the crystal's structure and ground state.", "A partly filled 5f shell has several states in r²SCAN, and a calculation can end in one that is up to 0.1 eV per atom above the lowest, with another gap and another ranking of the magnetic orders.", "r²SCAN puts the filled 5f levels of plutonium too high and the empty ones too low, so the real gap may be much wider than r²SCAN's.", "With spin–orbit coupling a gap in r²SCAN+rVV10 is usually too narrow, so it needn't be nearer the real one than the gap without.", "r²SCAN+rVV10 can choose the wrong magnetic order, or give one to a crystal that really has none."], "caution": "The crystal's structure or ground state is in some doubt; see the notes after the results.", "structure": {"cell": {"a": 7.042, "b": 4.04, "c": 7.765, "beta": 107.4}, "sites": [["Tl", "1a", 0, 0, 0], ["Tl", "1e", 0.5, 0.5, 0], ["Y", "1f", 0, 0.5, 0.5], ["Pu", "1g", 0.5, 0, 0.5], ["S", "2m", 0.2287, 0, 0.7004], ["S", "2n", 0.2611, 0.5, 0.2983]], "relaxed_in": "r²SCAN+rVV10", "starting_structure": "a calculated one from the Alexandria database"}, "values": {"mean_charges_e": {"Tl": 0.6, "Y": 2.01, "Pu": 1.81, "S": -1.26}, "mean_basin_volumes_Å3": {"Tl": 29.8, "Y": 14.6, "Pu": 20.4, "S": 29.0}}, "ground_state": {"method": "r²SCAN+rVV10", "program": "our DFT code", "energy_above_hull_meV_per_atom": 1, "magnetic_order": "antiferromagnetic"}, "notes_on_the_results": {"notes": ["The remaining notes are on the crystal's structure and ground state.", "The ground state's moments on plutonium are the spins alone, without the orbital moments that spin–orbit coupling brings. The real moments on plutonium, and their order, may be quite different, or they may vanish."]}, "run_times": {"this_property": ["Our DFT code, r²SCAN+rVV10 single point with Bader charges (16 atoms, 105 k-points, spin-polarised): 3.0 min on 16 vCPUs (Intel Xeon)."]}}